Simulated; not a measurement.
{"formula": "AgSn2(PO4)3", "space_group": "R-3c", "property": "Seebeck coefficient against doping and temperature", "of": {"carriers": "holes"}, "method": {"name": "Boltzmann equation at a constant relaxation time, on HSE06's bands with spin–orbit coupling, as our own script fitted them to its levels and r²SCAN's", "program": "The DFT code and BoltzTraP2 26.3.1", "known_error": "In our only tests with gaps over 1 eV in r²SCAN, on three oxides and TiCoSb, whose gaps reach 2.2 eV, it fell short of all 14 measured coefficients, typically by a third."}, "notes": ["BoltzTraP2 interpolated the bands from 40 k-points that symmetry leaves distinct, and misses further points near the edges by about 2 meV.", "Each mass is that of one parabolic band with as many holes and the same conductivity or Seebeck coefficient.", "The values without an axis are for grains of all orientations side by side.", "While one sign of carrier conducts, the coefficient depends on how the relaxation time changes with energy, and not on its length. The second set of values has scattering in proportion to the density of states, which in doped crystals missed measurements by more, nearly always falling short, and sometimes had the wrong sign.", "The highest power factor is sought among the dopings of 10¹⁷ to 10²¹ per cm³ that give the coefficient the carriers' own sign, and leave the Fermi level within 0.5 eV of the gap.", "Doping only moves the Fermi level in the static crystal's bands, which is crude at 10²¹ per cm³. Phonon drag and polarons are left out, and whether the crystal can be so doped or so heated isn't calculated.", "The remaining notes are on the crystal's structure and ground state.", "r²SCAN puts Cu's and Ag's filled d levels too high, so such a compound's gap is typically 0.8 to 1.5 eV too narrow, and can close."], "caution": "Some of these results are doubtful; see the notes after them.", "values": {"net_doping_per_cm3": [1e+18, 1e+19, 1e+20, 1e+21], "seebeck_coefficient_microvolt_per_K": {"300 K": [694, 496, 300, 118], "600 K": [762, 564, 366, 169], "900 K": [790, 591, 393, 192]}, "seebeck_coefficient_with_scattering_by_density_of_states_microvolt_per_K": {"300 K": [611, 413, 221, 62], "600 K": [712, 514, 316, 126], "900 K": [756, 558, 359, 162]}, "seebeck_coefficient_by_axis_microvolt_per_K": {"a": {"300 K": [692, 494, 298, 110], "600 K": [758, 560, 362, 164], "900 K": [787, 589, 390, 190]}, "c": {"300 K": [695, 497, 303, 125], "600 K": [766, 568, 370, 173], "900 K": [792, 593, 395, 194]}}, "conductivity_over_relaxation_time_1e18_per_ohm_m_s": {"300 K": [0.0048, 0.048, 0.47, 3.6], "600 K": [0.0026, 0.026, 0.26, 2.2], "900 K": [0.0017, 0.017, 0.17, 1.5]}, "conductivity_over_relaxation_time_by_axis_1e18_per_ohm_m_s": {"a": {"300 K": [0.0036, 0.036, 0.35, 2.7], "600 K": [0.0019, 0.019, 0.19, 1.6], "900 K": [0.0012, 0.012, 0.12, 1.1]}, "c": {"300 K": [0.0073, 0.073, 0.7, 5.6], "600 K": [0.0041, 0.041, 0.4, 3.5], "900 K": [0.0027, 0.027, 0.27, 2.4]}}, "fermi_level_below_the_valence_band_top_eV": {"300 K": [-0.15, -0.09, -0.03, 0.05], "600 K": [-0.36, -0.24, -0.12, 0.0], "900 K": [-0.6, -0.42, -0.24, -0.05]}, "conductivity_mass_in_electron_masses": {"300 K": [5.9, 5.9, 6.1, 7.7], "600 K": [11, 11, 11, 13], "900 K": [17, 17, 17, 19]}, "seebeck_mass_in_electron_masses": {"300 K": [4.7, 4.7, 4.7, 4.4], "600 K": [4.0, 4.0, 4.0, 3.6], "900 K": [3.3, 3.3, 3.3, 3.0]}, "highest_power_factor_over_relaxation_time_1e10_W_per_m_K2_s": {"300 K": 6.1, "600 K": 6.4, "900 K": 5.5}, "doping_at_that_power_factor_per_cm3": {"300 K": 4e+20, "600 K": 7e+20, "900 K": 9e+20}, "seebeck_coefficient_at_that_power_factor_microvolt_per_K": {"300 K": 180, "600 K": 195, "900 K": 199}, "gap_of_these_bands_eV": 4.33}, "structure": {"cell": {"a": 8.658, "c": 22.618}, "sites": [["Ag", "6b", 0, 0, 0], ["Sn", "12c", 0, 0, 0.147], ["P", "18e", 0.2915, 0, 0.25], ["O", "36f", 0.0232, 0.1899, 0.9114], ["O", "36f", 0.0275, 0.2089, 0.1942]], "relaxed_in": "r²SCAN", "starting_structure": "a calculated one from the Materials Cloud three-dimensional crystals database, as copied in the data set Massive Atomic Diversity"}, "ground_state": {"method": "r²SCAN", "program": "dft", "energy_above_hull_meV_per_atom": 0, "magnetic_order": "none"}, "notes_on_the_results": {"notes": ["The holes are so heavy that they may hop rather than move in bands, which the calculation assumes.", "The bands are r²SCAN's, corrected by a fit to HSE06's own levels at 34 k-points. Near the edges the fit misses a point that is left out of it by about 2 meV, on average.", "The bands have a gap of 4.33 eV, against a gap of 2.97 eV in r²SCAN with spin–orbit coupling.", "Within 0.3 eV of their top, the valence bands have maxima at Γ (one valley), at Γ (one valley, 0.08 eV lower), at Γ (one valley, 0.16 eV lower) and at the zone-boundary point k = (0.5, 0, 0.5) (3 valleys, 0.25 eV lower). Here k is in the reciprocal axes of the conventional cell. Valleys with a barrier of under 15 meV between them count as one."]}, "run_times": {"this_property": ["r²SCAN+SOC single point with band energies, 5 runs (36 atoms, 25 k-points): from 17 s (bands at 4 k-points) to 59 s (bands at 36 k-points) on 16 vCPUs (AMD EPYC), summing to 2.7 min.", "Gaussian-process model of a hybrid's correction to the bands, 3 runs: 1 to 2 s each on 4 vCPUs (AMD EPYC), summing to 5 s.", "HSE06+SOC single point with band energies, 5 runs (36 atoms, 2×2×2 k-mesh, bands at 6 k-points, light settings): 2.2 to 2.8 min each on 32 vCPUs (AMD EPYC), summing to 12 min.", "BoltzTraP2, band interpolation and Boltzmann transport (36 atoms, 14 bands, 40 irreducible k-points): 5 s on 4 vCPUs (AMD EPYC).", "BoltzTraP2, band interpolation and search for valleys (36 atoms, 14 bands, 40 irreducible k-points): 3 s on 4 vCPUs (AMD EPYC).", "Together these used 7.4 vCPU-hours."]}}